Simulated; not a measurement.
{"formula": "ZrSiO4", "space_group": "I4_1/amd", "property": "the electronic permittivity and Born charges in a chosen functional, on the same structure", "method": {"name": "the electrons' response, starting from the crystal as relaxed in r²SCAN", "program": "our DFT code", "settings": {"functional": "hse06"}, "run_in": "HSE06", "as_run": ["Our DFT code calculated the response to a field by perturbation theory in HSE06, on the structure from r²SCAN."], "by_quantity": ["birefringence: HSE06, on the structure from r²SCAN, of the electrons alone, at long wavelengths; in size", "electronic permittivity: HSE06, on the structure from r²SCAN", "refractive index: HSE06, on the structure from r²SCAN, of the electrons alone, at long wavelengths"], "in_general": "Perturbation theory in the chosen functional, with no U, gives the electrons' response to a uniform field, with local fields and exchange and correlation. The structure and magnetic order stay the ground state's, so a difference between functionals is the electrons' alone. Against about 20 crystals' measurements, the mean permittivity in PBEsol was typically 10% high, in r²SCAN 4% high and in HSE06 2% off, more at narrow gaps. Our DFT code, or in a repeat VASP, gives the permittivity and the Born charges, and our own scripts impose the crystal's symmetry and the charges' sum rule, and take square roots for the indices."}, "notes": ["Our DFT code calculated the response to a field by perturbation theory in HSE06, on the structure from r²SCAN."], "structure": {"origin_choice": 2, "cell": {"a": 6.624, "c": 5.988}, "sites": [["Zr", "4a", 0, 0.75, 0.125], ["Si", "4b", 0, 0.25, 0.375], ["O", "16h", 0, 0.066, 0.1959]], "relaxed_in": "r²SCAN", "starting_structure": "a measured one from the Crystallography Open Database"}, "values": {"electronic_permittivity_in_HSE06": 3.69, "refractive_index_in_HSE06": 1.921, "birefringence_in_HSE06": 0.054}, "notes_on_the_results": {"notes": ["Electronic permittivity ε∞, with the ions held: 3.62 in the plane of a and b and 3.83 along c, with a mean of 3.69. Well below the gap and above the vibrations, the mean gives a refractive index of 1.921, and the birefringence is 0.054, with the higher index for a field along c.", "Born charges in e, as means over directions: Zr +5.14, Si +3.59 (principal values +3.21, +3.21 and +4.34), O −2.18 (principal values −3.20, −2.19 and −1.16)."]}, "run_times": {"this_calculation": ["Our DFT code, HSE06 single point (12 atoms, 3×3×3 k-mesh): 44 s on 16 vCPUs (Intel Xeon).", "Our DFT code, HSE06 DFPT permittivity and Born charges with their ground state (12 atoms, 3×3×3 k-mesh, 4×4×4 k-mesh for the field's response in a reduced basis, 3×3×3 k-mesh for the exact exchange in that response): 4.0 min on 16 vCPUs (Intel Xeon).", "Together these used 76 vCPU-minutes."]}}